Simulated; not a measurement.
{"material": "amorphous Ge₂₃As₇Se₃₉S₃₁", "nominal_atomic_percent": {"As": 7.0, "Ge": 23.0, "S": 31.0, "Se": 39.0}, "how_its_cells_were_made": "A learned potential (a NEP) cooled 6 melts of about 100 atoms (starting temperature 1200 K) at 0.7 K/ps, under 0.3 GPa, and another, PET-MAD, annealed them. VASP, in r²SCAN+rVV10 without spin, then relaxed each glass's atoms and volume at 0 K. The melts were cooled under a load, which was chosen to bring six trial glasses near their measured densities. So fast a quench leaves more disorder than a real glass has, and the composition may really crystallise or unmix.", "cell": "Number 2 of 6. One cell's values scatter about the glass's.", "atoms_in_the_cell": {"As": 8, "Ge": 23, "S": 31, "Se": 39}, "structure": {"method": "A learned potential's quench, last relaxed in r²SCAN+rVV10 by our DFT code.", "cubic_cell_side_angstrom": 14.437, "positions_angstrom": {"As": [[10.98, 2.09, 5.51], [1.22, 4.39, 10.64], [8.77, 9.16, 10.05], [8.4, 1.36, 7.83], [3.11, 6.39, 7.97], [3.25, 7.31, 2.22], [6.38, 10.42, 9.0], [3.09, 1.8, 0.71]], "Ge": [[5.92, 6.48, 4.43], [12.36, 8.44, 5.25], [0.99, 8.86, 6.7], [10.57, 12.24, 0.68], [10.82, 8.15, 7.74], [7.14, 1.16, 12.64], [13.53, 2.11, 10.89], [0.38, 7.04, 13.25], [11.27, 13.87, 3.75], [0.96, 8.7, 10.15], [10.34, 5.23, 14.35], [7.77, 3.56, 5.14], [12.94, 6.64, 1.99], [10.22, 2.57, 12.33], [3.48, 13.41, 1.98], [5.36, 1.99, 10.03], [4.51, 10.33, 0.79], [2.7, 9.81, 13.05], [5.23, 13.78, 7.73], [2.46, 13.42, 5.36], [7.33, 8.66, 6.69], [14.04, 0.92, 6.15], [1.22, 4.62, 1.3]], "S": [[13.02, 0.3, 9.67], [1.16, 6.65, 6.91], [3.73, 6.88, 4.4], [11.34, 5.63, 12.39], [1.29, 2.21, 11.33], [9.27, 3.25, 14.27], [4.16, 1.0, 2.57], [6.95, 8.47, 4.52], [7.44, 1.46, 5.77], [6.97, 3.35, 3.07], [12.36, 6.83, 6.81], [7.41, 13.85, 8.31], [11.02, 9.89, 6.33], [14.21, 9.56, 8.47], [14.35, 9.29, 4.8], [0.38, 5.9, 2.98], [7.73, 10.81, 7.16], [2.26, 10.49, 0.71], [10.78, 12.09, 11.52], [1.71, 1.11, 5.38], [9.04, 0.92, 11.47], [11.07, 1.59, 3.29], [12.23, 12.65, 2.13], [5.64, 0.2, 11.35], [2.96, 7.81, 9.76], [4.82, 10.51, 13.0], [5.57, 8.49, 8.04], [8.97, 10.87, 1.5], [0.24, 4.88, 13.72], [13.96, 7.34, 11.19], [13.08, 2.9, 5.86]], "Se": [[11.88, 4.59, 1.58], [2.58, 4.13, 8.64], [1.77, 12.45, 3.32], [0.36, 0.47, 8.36], [2.91, 10.2, 6.57], [8.76, 11.29, 11.34], [12.4, 1.91, 12.96], [0.87, 2.31, 1.6], [10.0, 4.3, 5.46], [3.98, 1.27, 8.27], [9.5, 10.87, 3.65], [7.83, 7.77, 11.71], [13.4, 4.16, 9.77], [1.58, 12.12, 7.13], [11.75, 11.21, 13.29], [13.34, 8.22, 0.25], [5.34, 8.15, 1.34], [5.43, 12.03, 2.09], [4.57, 3.67, 11.49], [2.65, 14.02, 14.3], [4.51, 11.97, 9.06], [11.12, 8.66, 10.02], [9.11, 13.06, 4.37], [6.23, 5.02, 6.26], [10.01, 4.52, 11.01], [11.32, 7.88, 3.23], [12.72, 13.47, 5.63], [2.7, 7.45, 13.24], [9.36, 8.59, 13.33], [8.99, 7.09, 0.61], [4.85, 13.38, 5.42], [9.74, 0.01, 0.45], [6.48, 3.46, 12.95], [1.35, 10.7, 11.37], [6.95, 5.47, 2.5], [7.41, 14.33, 0.22], [8.8, 6.96, 7.45], [3.55, 5.07, 1.32], [7.25, 3.09, 9.09]]}}, "density": {"method": "The volume that VASP's r²SCAN+rVV10 gave after the learned potential's quench.", "known_error": "It was about 4% under the measured density in 32 chalcogenide glasses and films.", "g_per_cm3": 3.5}, "thermal_conductivity": {"method": "Calculated by the harmonic theory of Allen and Feldman, in r²SCAN+rVV10 without spin, by our plane-wave PAW DFT code. That relaxed the cell's atoms again at its volume, to 0.003 eV/Å, and found its force constants by perturbation theory, at 300 eV and Γ. They were interpolated to 4×4×4 wavevectors, with the long-ranged forces of the Born charges. A mode's diffusivity sums its couplings to the others by the heat flux, and we gave that sum's delta function a Gaussian's standard deviation of 0.51 meV, which is four spacings of the lower half of the modes. The modes have Bose–Einstein statistics, and the structure is frozen at every temperature. Anharmonicity, the long free paths of sound waves, any electrons' heat and a film's interfaces are left out.", "known_error": "It usually reads low, and it failed its check on changes. For about 35 chalcogenide glasses and films at room temperature, it gave a median of about 0.75 of the measured value, and 0.6 to 1.15 for eight in ten. Most bulk selenides read about 0.7, as did Ge₂Sb₂Te₅, the best-measured film, while one laboratory's films and two Te-rich glasses mostly read high. It followed the changes among bulk Ge–Ga–Se glasses, but among like tellurides it did worse than assuming none. Other temperatures are unchecked, and many such glasses soften or crystallise below 600 K.", "at_300_k_w_per_m_k": 0.141, "along_x_y_and_z_at_300_k_w_per_m_k": [0.127, 0.141, 0.154], "by_temperature_w_per_m_k": {"100 K": 0.121, "150 K": 0.131, "200 K": 0.136, "250 K": 0.139, "300 K": 0.141, "400 K": 0.143, "500 K": 0.144, "600 K": 0.144}}, "dielectric_response": {"method": "Perturbation theory in r²SCAN+rVV10 by our DFT code, on one shifted k-point, with the ions' part from the harmonic modes at Γ. One soft mode can dominate that part in a cell.", "known_error": "These weren't checked against measurements, and defect levels in a quenched cell's gap can inflate them. In 99 chalcogenide cells the electronic constant was a median 6% above that of a method in VASP, and the static one 9%.", "electronic_dielectric_constant": 5.39, "static_dielectric_constant": 7.17, "mean_born_charges_e": {"As": 1.82, "Ge": 2.49, "S": -1.28, "Se": -0.82}}, "run_times": ["r²SCAN+rVV10 relaxation, perturbation theory with a field and Allen–Feldman sums in our DFT code (101 atoms): 812 s on 16 vCPUs (AMD EPYC)."]}